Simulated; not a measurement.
{"formula": "BaSr3Zr4Se12", "space_group": "Pm", "property": "spin–orbit splittings at the band edges", "method": {"name": "r²SCAN with spin–orbit coupling", "program": "dft", "known_error": "In our tests on 11 semiconductors with no atom heavier than tellurium, r²SCAN's split-off energies were typically 5% under the measured ones (in Carrier and Wei, arXiv:cond-mat/0403409), while its gaps are usually too narrow, and its spin splittings have had only one test against measurement (Sakano et al., arXiv:1205.3005)."}, "notes": ["The bands, and so the gap, were made self-consistent with spin–orbit coupling, with no atom moved."], "caution": "The crystal's structure or ground state is in some doubt; see the notes after the results.", "structure": {"cell": {"a": 8.974, "b": 3.983, "c": 14.623, "beta": 90.08}, "sites": [["Ba", "1a", 0.0009, 0, 0.0008], ["Sr", "1a", 0.4959, 0, 0.8529], ["Sr", "1b", 0.3735, 0.5, 0.4988], ["Sr", "1b", 0.8696, 0.5, 0.3549], ["Zr", "1a", 0.2635, 0, 0.2401], ["Zr", "1a", 0.7625, 0, 0.6191], ["Zr", "1b", 0.105, 0.5, 0.7302], ["Zr", "1b", 0.5957, 0.5, 0.1191], ["Se", "1a", 0.1415, 0, 0.3991], ["Se", "1a", 0.2729, 0, 0.6601], ["Se", "1a", 0.4037, 0, 0.0711], ["Se", "1a", 0.6427, 0, 0.4583], ["Se", "1a", 0.7653, 0, 0.1889], ["Se", "1a", 0.9164, 0, 0.7822], ["Se", "1b", 0.0911, 0.5, 0.174], ["Se", "1b", 0.2327, 0.5, 0.8886], ["Se", "1b", 0.4542, 0.5, 0.2868], ["Se", "1b", 0.5945, 0.5, 0.6892], ["Se", "1b", 0.713, 0.5, 0.9582], ["Se", "1b", 0.9505, 0.5, 0.568]], "relaxed_in": "r²SCAN+rVV10", "starting_structure": "a calculated one from the Materials Project"}, "values": {"r²SCAN_gap_without_the_coupling_eV": 0.47, "r²SCAN_gap_with_the_coupling_eV": 0.43, "valence_top_at": "Γ", "conduction_bottom_at": "Γ", "valence_spin_splitting_meV": 0, "valence_spin_splitting_coefficient_α_eV_Å": "under 0.05", "conduction_spin_splitting_meV": 0, "conduction_spin_splitting_coefficient_α_eV_Å": "under 0.05"}, "ground_state": {"method": "r²SCAN+rVV10", "program": "dft", "energy_above_hull_meV_per_atom": 0, "magnetic_order": "none"}, "notes_on_the_results": {"notes": ["Without the coupling, neither edge is a threefold level that lies clear of the other bands, so no split-off energy is given.", "Spins at the valence edge: the band's two branches lie within 1 meV of each other. Near Γ they have no splitting that is linear in k, or one with a coefficient under 0.05 eV Å. The fit gives about 0.017, which is too small to be resolved here.", "Spins at the conduction edge: the band's two branches lie within 1 meV of each other. Near Γ they have no splitting that is linear in k, or one with a coefficient under 0.05 eV Å. The fit gives about 0.005, which is too small to be resolved here.", "The remaining notes are on the crystal's structure and ground state.", "In r²SCAN+rVV10, a gap as narrow as this crystal's is often half the real one, or less."]}, "run_times": {"this_property": ["r²SCAN single point (20 atoms, 20 k-points): 25 s on 4 vCPUs (AMD EPYC).", "r²SCAN single point (20 atoms, 84 k-points): 20 s on 16 vCPUs (AMD EPYC).", "r²SCAN single point with band energies, 2 runs (20 atoms, 48 k-points): 15 s (bands at 13 k-points) and 49 s (bands at 96 k-points) on 16 vCPUs (AMD EPYC).", "r²SCAN+SOC single point with band energies (20 atoms, 30 k-points, with a search for the band edges over many further k-points): 3.3 min on 16 vCPUs (AMD EPYC).", "Together these used 77 vCPU-minutes."]}}